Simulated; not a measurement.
{"formula": "ScPdGa", "space_group": "P6_3/mmc", "property": "relaxed structure and formation energy", "method": {"name": "r²SCAN", "program": "dft", "known_error": "On alloys and other crystals with few anions or none in our tests, it missed measured formation enthalpies by 0.05 eV per atom and volumes by 1.5% on average. Its competing phases and elements may have used any of our builds. Put on one zero, their energies agreed within 0.13 meV per atom in nine of ten, but about one magnetic run in fifty ended in another state."}, "notes": ["A learned potential took the relaxation's first steps, and DFT finished it. No distortion of lower symmetry was looked for, except any that an order of spins or orbitals brings, so the crystal may be unstable against one.", "The hull is built from a list of measured and predicted phases of these elements, in the same method. Most of those were relaxed by a learned potential and then loosely by DFT, which in a few left the potential's cell as it was.", "In our tests the cohesive energies of 22 transition metals missed by 0.4 eV per atom on average, and a compound carries its elements' errors in proportion.", "The states at the Fermi level are averaged over about 0.1 eV.", "The formation energy is relative to hcp Sc (ferromagnetic in r²SCAN, unlike the real metal; the moments lower that metal by about 40 meV per Sc atom), fcc Pd (ferromagnetic in r²SCAN, unlike the real metal; the moments lower that metal by about 10 meV per Pd atom) and α-Ga."], "values": {"formation_energy_eV_per_atom": -0.886, "energy_above_hull_meV_per_atom": 7, "cohesive_energy_eV_per_atom": 4.54, "band_gap_eV": 0.0, "states_at_fermi_level_per_eV_per_atom": 0.4, "unenhanced_sommerfeld_coefficient_mJ_per_K2_per_mol_of_atoms": 0.94, "density_g_per_cm3": 7.16, "volume_Å3_per_atom": 17.09, "magnetic_order": "none", "dimensions_of_bonding": 3, "is_polar": false, "nearest_neighbours_Å": {"Pd–Ga": 2.54, "Sc–Pd": 2.97}, "neighbours": {"Sc": "6 Pd at 2.97 Å, 6 Ga at 2.97 Å and 2 Sc at 3.06 Å", "Pd": "5 Ga (3 at 2.54 and 2 at 3.06 Å) and 6 Sc at 2.97 Å", "Ga": "5 Pd (3 at 2.54 and 2 at 3.06 Å) and 6 Sc at 2.97 Å"}, "shortest_distances_of_other_pairs_Å": {"Pd–Pd": 3.98, "Ga–Ga": 3.98}, "lowest_mixture_of_other_formulas": [{"formula": "Sc3PdGa5", "space_group": "P-62m", "share_of_atoms": 0.429, "formation_energy_eV_per_atom": -0.79, "structure_is_by_analogy": true}, {"formula": "ScPd2Ga", "space_group": "Fm-3m", "share_of_atoms": 0.381, "formation_energy_eV_per_atom": -0.882, "structure_is_from": "the Materials Project"}, {"formula": "ScPd", "space_group": "Pm-3m", "share_of_atoms": 0.191, "formation_energy_eV_per_atom": -0.908, "structure_is_from": "the Materials Project"}], "energy_above_that_mixture_meV_per_atom": -38}, "structure": {"cell": {"a": 4.4, "c": 6.117}, "sites": [["Sc", "2a", 0, 0, 0], ["Pd", "2c", "1/3", "2/3", 0.25], ["Ga", "2d", "1/3", "2/3", 0.75]], "relaxed_in": "r²SCAN", "before_relaxation": {"source": "a calculated one from the Open Quantum Materials Database", "space_group": "P6_3/mmc", "cell": {"a": 4.429, "c": 6.181}, "sites": [["Sc", "2a", 0, 0, 0], ["Pd", "2c", "1/3", "2/3", 0.25], ["Ga", "2d", "1/3", "2/3", 0.75]]}}, "notes_on_the_results": {"notes": ["The crystal lies 7 meV per atom above another structure of this formula, one from the Materials Project in space group Pnma. That structure has a formation energy of −0.892 eV per atom and 17.3 Å³ per atom, and is listed with 12 atoms in its primitive cell. On its own mesh of k-points, that structure's gap is zero in r²SCAN. The Materials Project or the COD lists a sample in that space group.", "No lower state came from starting with parallel or opposed spins."]}, "run_times": {"relaxation_and_ground_state": ["The learned potential PET-MAD, first guess at the structure, which DFT may not use (6 atoms): 10 s on 4 vCPUs (AMD EPYC).", "r²SCAN single point, 11 runs: from 5 s (6 atoms, 384 k-points, light settings) to 69 s (12 atoms, 192 k-points, spin-polarised, light settings) on 4 vCPUs, summing to 4.5 min.", "r²SCAN relaxation, 2 runs (6 atoms, 5 steps): 9 s (486 k-points) and 29 s (968 k-points) on 4 vCPUs.", "r²SCAN single point with band energies (6 atoms, 567 k-points, bands at 182 k-points): 10 s on 4 vCPUs (AMD EPYC).", "Together these used 22 vCPU-minutes."]}}